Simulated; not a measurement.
{"material": "amorphous SiO₂/largely crystalline HfO₂ with an oxide layer of 50% V and 50% W", "family": "dipole layers between amorphous silica and largely crystalline hafnia", "design": {"dopant": "V", "codopant": "W", "share": 50}, "added_cations_1e14_per_cm2": {"V": 3.63, "W": 3.63}, "method": "Learned potentials made this structure. NEP89 quenched the two films, and PET-MAD relaxed them, and then, with every mass set to 25 u, melted the middle of the stack at 5000 K, held it at 3200 K for 4.5 ps, cooled it to 1400 K in 9 ps and then to 100 K, and relaxed it. r²SCAN at 500 eV (PAW, Γ point, dipole correction) then relaxed it for up to 12 steps, towards 0.12 eV/Å. Atoms tagged 0 stayed where the potentials put them, and those tagged 2 moved as one body. The undoped stacks' and crystalline oxides' values were calculated beforehand in the DFT code, with the same PAW files. A threshold shift is the vacuum step of a blank, which is the same stack with a layer of HfO₂, less this stack's. Each film's order is measured by the strongest Bragg peak of its outermost 12 cations, which is 1 in a perfect crystal. With only that many atoms, even a glass has a sizeable peak by chance. They are mostly atoms that are held during the melt, so either film can be less ordered nearer the layer. A cell counts only if a chain of bonds to oxygen joins the silica to the hafnia. By our own rule, a bond is within 1.25 times the sum of two covalent radii, or 3.1 Å for Ag, Cd, Hg, Tl, Pb, Bi and Po. This test wasn't applied to the blank's cells, or to those of the check against measurements.", "check_against_measurements": "This method missed its check: for six elements, differences between mean shifts were 0.32 V off, where 0.25 was allowed and predicting no change gives 0.44. That supports a large change's direction, and not its size. The other quantities are unchecked. No measured shift was compared for V. No measured shift was compared for W.", "limits": "There is no silicon channel, gate metal or fixed charge, and the layer was put at the interface by hand. The potentials have no explicit long-range electrostatics. PET-MAD's energies favour large dipoles more than r²SCAN's do, so it probably exaggerates differences between layers. The slab's free faces can set its gap. The melt's height is fixed by an assumed volume for each oxide, which the added thickness mostly repeats.", "zero_of_the_shifts": "The blank only adds HfO₂ to HfO₂, which should shift nothing, yet its vacuum step lies 0.26 ± 0.05 V from that of the stack with no layer, for an unknown cause. So the zero of these shifts is unsure by about that much, and those from the blank were mostly more negative than the measured ones. This layer's mean shift is negative from the blank and positive from the stack with no layer, so the calculation doesn't show which way it moves a threshold.", "threshold_shift_of_all_cells_V": {"mean": -0.227, "standard_error": 0.069, "cells": 107, "mean_from_the_stack_with_no_layer": 0.031}, "r2SCAN": {"vacuum_step_hafnia_less_silica_eV": -0.757, "slab_gap_eV": 1.744, "highest_filled_state_shares": {"O": 0.95, "Si": 0.0, "Hf": 0.05, "W": 0.0, "V": 0.0}, "lowest_empty_state_shares": {"O": 0.24, "Si": 0.0, "Hf": 0.02, "W": 0.06, "V": 0.68}, "threshold_shift_V": 0.303, "largest_force_left_eV_per_angstrom": 0.114, "dopants": {"V": {"effective_coordination_number": 3.74, "oxygen_bond_angstrom": 1.706, "share_of_its_oxygens_on_Si": 0.2, "share_of_its_oxygens_on_Hf": 0.2}, "W": {"effective_coordination_number": 4.37, "oxygen_bond_angstrom": 1.816, "share_of_its_oxygens_on_Si": 0.0, "share_of_its_oxygens_on_Hf": 0.61}}, "strongest_Bragg_peak_of_the_outermost": {"Hf": 0.92, "Si": 0.61}, "fewest_bonds_to_cut_to_part_the_films": 4, "Si_O_Si_bridges": 46, "oxygens_on_one_Si": 4, "O_O_bonds": 0}, "structure_from_the_learned_potentials": {"cell_angstrom": [10.5, 10.5, 31.0], "elements": "O O Si Si Si O O O Si O O Si O O Si O Si O Si Si O O O O O Si O Si O O O O Si O Si Si O O Si O O O O Si O O O O O O Si O O Si O O O O O O Si O Si O Si Si O O O Si Si O O O O O O O Hf O O Hf O Hf O Hf Hf O Hf O Hf Hf O O Hf O O O Hf O O O O O O Hf O O Hf O O Hf O O Hf O Hf O Hf O Hf Hf Hf O Hf O Hf O O O Hf O O O O O O O O O Hf O O Hf O O O O O W V O O O W O V O V O O W O O W O V O O O O O O O", "tags": "111000111001100110111010000111100000001000100111101011110011111010111000221111211121221112211211222122211221112111112111122122111212121122111112111111111111111111111111111111", "positions_angstrom": [[4.942, 9.295, 10.976], [9.55, 0.818, 10.714], [0.741, 6.494, 11.309], [5.177, 0.056, 7.155], [10.236, 8.836, 7.541], [8.065, 0.122, 8.854], [3.299, 3.779, 12.894], [2.124, 9.859, 10.405], [6.342, 0.937, 13.082], [1.141, 4.42, 7.934], [4.697, 5.555, 5.974], [2.067, 4.667, 13.426], [1.347, 9.54, 15.597], [2.021, 5.082, 5.569], [1.091, 3.98, 6.368], [1.297, 7.864, 11.921], [4.617, 9.065, 12.555], [6.965, 6.523, 7.117], [9.052, 10.009, 9.952], [4.781, 4.731, 9.779], [1.176, 6.341, 9.756], [5.476, 10.496, 8.718], [7.992, 6.846, 9.473], [4.266, 1.364, 6.756], [8.49, 2.088, 7.125], [3.159, 6.142, 6.1], [2.283, 10.496, 5.784], [5.3, 0.245, 10.324], [5.596, 4.992, 12.938], [1.446, 1.843, 10.798], [5.123, 6.118, 10.562], [9.384, 10.019, 6.745], [2.674, 8.983, 6.298], [4.204, 9.258, 6.875], [2.622, 1.268, 6.768], [8.585, 3.684, 6.781], [8.774, 4.814, 7.962], [2.877, 6.382, 7.687], [2.441, 0.885, 9.927], [6.706, 0.15, 6.548], [2.934, 7.616, 5.416], [1.292, 8.655, 7.129], [0.69, 10.424, 12.512], [8.154, 0.487, 7.276], [1.854, 2.555, 6.189], [8.429, 8.938, 10.988], [3.183, 4.612, 9.549], [5.509, 10.069, 13.449], [5.132, 3.56, 10.855], [9.471, 7.399, 7.348], [4.869, 3.606, 12.48], [7.084, 4.106, 6.19], [7.195, 6.882, 12.005], [0.219, 1.262, 11.705], [6.444, 0.829, 11.38], [4.815, 7.488, 12.826], [10.009, 3.853, 5.935], [5.543, 4.683, 8.338], [3.083, 9.449, 12.874], [9.651, 6.546, 11.445], [8.326, 7.316, 10.973], [6.541, 2.515, 16.822], [1.788, 9.381, 11.925], [2.164, 1.002, 8.328], [5.686, 6.358, 12.076], [2.068, 5.464, 8.75], [1.285, 5.236, 12.144], [3.967, 1.2, 10.361], [7.509, 0.979, 14.215], [8.352, 6.4, 7.98], [6.032, 5.204, 6.864], [10.206, 9.215, 9.121], [9.335, 3.323, 23.939], [1.829, 10.183, 23.321], [1.948, 1.74, 21.855], [9.902, 3.65, 19.795], [4.693, 5.391, 15.866], [2.306, 3.347, 19.676], [3.272, 8.584, 23.769], [0.862, 4.79, 17.683], [7.603, 4.538, 21.874], [6.058, 7.299, 21.622], [9.914, 8.667, 25.584], [5.883, 3.736, 22.723], [1.86, 1.588, 25.246], [3.041, 1.547, 23.583], [8.08, 1.12, 16.259], [4.979, 5.709, 22.71], [0.707, 2.769, 18.206], [4.089, 3.365, 23.735], [8.646, 1.404, 23.735], [0.541, 10.463, 21.475], [0.33, 8.51, 21.458], [6.77, 4.74, 24.48], [6.013, 10.483, 22.57], [4.861, 4.249, 18.334], [9.726, 7.017, 23.698], [7.172, 7.73, 25.511], [5.897, 6.604, 24.559], [1.984, 1.875, 16.959], [9.84, 10.158, 23.444], [1.465, 3.539, 23.446], [1.941, 8.635, 25.399], [6.73, 2.024, 23.25], [2.585, 6.672, 17.092], [0.586, 6.91, 25.159], [1.683, 6.799, 23.46], [4.416, 1.15, 21.789], [3.746, 4.906, 20.092], [2.381, 5.012, 21.645], [1.852, 5.014, 25.469], [7.618, 9.439, 19.976], [10.134, 5.197, 21.837], [2.578, 5.957, 14.301], [8.803, 1.63, 19.783], [9.753, 1.807, 21.893], [8.68, 5.227, 23.7], [7.22, 0.754, 20.999], [0.729, 3.348, 21.401], [7.726, 7.049, 15.768], [1.031, 6.77, 21.457], [2.983, 5.16, 23.76], [0.472, 3.372, 25.14], [3.038, 7.985, 21.836], [8.342, 8.526, 24.106], [9.856, 1.407, 25.427], [3.596, 8.421, 19.946], [7.391, 6.806, 23.153], [7.347, 3.257, 19.533], [7.339, 10.32, 24.103], [3.25, 1.425, 20.264], [9.876, 5.198, 25.48], [0.107, 1.312, 15.233], [5.356, 8.375, 23.322], [5.42, 9.1, 20.628], [3.967, 9.416, 18.179], [3.902, 6.75, 24.821], [4.268, 0.008, 24.007], [4.913, 3.604, 20.906], [7.536, 0.619, 18.506], [8.506, 5.19, 20.158], [2.433, 10.116, 20.322], [7.482, 8.956, 21.995], [0.648, 10.257, 25.033], [9.432, 10.181, 20.19], [5.461, 2.314, 13.222], [4.76, 1.54, 18.862], [10.072, 2.376, 12.68], [0.999, 3.945, 14.436], [7.327, 7.05, 17.424], [2.052, 0.813, 15.552], [2.45, 1.532, 14.217], [4.32, 8.098, 15.363], [4.743, 6.634, 20.11], [4.818, 9.38, 16.587], [9.303, 9.929, 16.451], [0.13, 8.919, 16.622], [6.4, 10.135, 16.399], [10.209, 2.718, 14.404], [10.403, 7.099, 16.545], [5.622, 7.652, 17.538], [5.932, 2.838, 18.447], [7.806, 5.453, 18.176], [2.18, 6.78, 19.586], [0.897, 6.545, 18.028], [0.836, 8.711, 18.145], [3.577, 6.472, 15.63], [8.817, 3.09, 15.187], [0.618, 1.498, 19.776], [8.226, 8.375, 18.221], [9.432, 2.052, 17.686], [3.76, 0.157, 15.905], [7.575, 6.999, 20.349], [10.239, 6.401, 19.468]]}, "structure_after_r2SCAN": {"cell_angstrom": [10.5, 10.5, 31.0], "elements": "O O Si Si Si O O O Si O O Si O O Si O Si O Si Si O O O O O Si O Si O O O O Si O Si Si O O Si O O O O Si O O O O O O Si O O Si O O O O O O Si O Si O Si Si O O O Si Si O O O O O O O Hf O O Hf O Hf O Hf Hf O Hf O Hf Hf O O Hf O O O Hf O O O O O O Hf O O Hf O O Hf O O Hf O Hf O Hf O Hf Hf Hf O Hf O Hf O O O Hf O O O O O O O O O Hf O O Hf O O O O O W V O O O W O V O V O O W O O W O V O O O O O O O", "tags": "111000111001100110111010000111100000001000100111101011110011111010111000221111211121221112211211222122211221112111112111122122111212121122111112111111111111111111111111111111", "positions_angstrom": [[4.981, 9.303, 10.959], [9.582, 0.838, 10.681], [0.759, 6.555, 11.254], [5.177, 0.056, 7.155], [10.236, 8.836, 7.541], [8.065, 0.122, 8.854], [3.368, 3.913, 12.86], [2.152, 9.878, 10.383], [6.386, 0.972, 12.999], [1.141, 4.42, 7.934], [4.697, 5.555, 5.974], [2.121, 4.796, 13.344], [1.467, 9.73, 15.384], [2.021, 5.082, 5.569], [1.091, 3.98, 6.368], [1.309, 7.913, 11.898], [4.663, 9.072, 12.534], [6.965, 6.523, 7.117], [9.066, 10.027, 9.944], [4.786, 4.749, 9.772], [1.174, 6.399, 9.701], [5.476, 10.496, 8.718], [7.994, 6.865, 9.468], [4.266, 1.364, 6.756], [8.49, 2.088, 7.125], [3.159, 6.142, 6.1], [2.283, 10.496, 5.784], [5.316, 0.256, 10.307], [5.713, 4.988, 12.897], [1.485, 1.881, 10.748], [5.148, 6.129, 10.552], [9.384, 10.019, 6.745], [2.674, 8.983, 6.298], [4.204, 9.258, 6.875], [2.622, 1.268, 6.768], [8.585, 3.684, 6.781], [8.774, 4.814, 7.962], [2.877, 6.382, 7.687], [2.474, 0.901, 9.91], [6.706, 0.15, 6.548], [2.934, 7.616, 5.416], [1.292, 8.655, 7.129], [0.735, 10.487, 12.48], [8.154, 0.487, 7.276], [1.854, 2.555, 6.189], [8.446, 8.97, 10.991], [3.182, 4.638, 9.569], [5.59, 10.081, 13.4], [5.156, 3.569, 10.824], [9.471, 7.399, 7.348], [4.92, 3.637, 12.447], [7.084, 4.106, 6.19], [7.226, 6.924, 11.999], [0.259, 1.31, 11.647], [6.479, 0.856, 11.315], [4.844, 7.487, 12.796], [10.009, 3.853, 5.935], [5.543, 4.683, 8.338], [3.13, 9.481, 12.843], [9.674, 6.585, 11.416], [8.347, 7.351, 10.958], [6.616, 2.702, 16.568], [1.824, 9.421, 11.906], [2.164, 1.002, 8.328], [5.735, 6.365, 12.053], [2.068, 5.464, 8.75], [1.324, 5.279, 12.041], [3.991, 1.214, 10.357], [7.607, 1.075, 14.049], [8.352, 6.4, 7.98], [6.032, 5.204, 6.864], [10.206, 9.215, 9.121], [9.439, 3.527, 23.637], [1.933, 10.388, 23.018], [2.048, 1.952, 21.555], [10.012, 3.846, 19.505], [4.789, 5.57, 15.611], [2.402, 3.531, 19.381], [3.376, 8.788, 23.467], [0.952, 4.975, 17.406], [7.696, 4.734, 21.572], [6.139, 7.489, 21.321], [10.018, 8.871, 25.282], [5.989, 3.935, 22.438], [1.964, 1.793, 24.943], [3.145, 1.751, 23.28], [8.163, 1.28, 16.089], [5.078, 5.912, 22.42], [0.808, 2.956, 17.924], [4.193, 3.57, 23.433], [8.75, 1.608, 23.433], [0.649, 10.66, 21.171], [0.453, 8.71, 21.167], [6.874, 4.944, 24.178], [6.107, 10.682, 22.279], [4.93, 4.469, 18.03], [9.83, 7.221, 23.396], [7.276, 7.934, 25.208], [6.001, 6.808, 24.257], [2.118, 2.049, 16.712], [9.944, 10.362, 23.142], [1.568, 3.743, 23.144], [2.045, 8.839, 25.097], [6.83, 2.225, 22.956], [2.739, 6.826, 16.911], [0.69, 7.114, 24.857], [1.787, 7.003, 23.158], [4.507, 1.364, 21.494], [3.831, 5.095, 19.782], [2.474, 5.22, 21.342], [1.956, 5.218, 25.166], [7.718, 9.632, 19.687], [10.216, 5.389, 21.556], [2.593, 6.135, 14.157], [8.91, 1.833, 19.517], [9.858, 2.024, 21.592], [8.783, 5.431, 23.398], [7.316, 0.955, 20.711], [0.833, 3.557, 21.115], [7.838, 7.28, 15.5], [1.102, 6.956, 21.192], [3.087, 5.364, 23.458], [0.576, 3.576, 24.838], [3.158, 8.192, 21.545], [8.446, 8.731, 23.803], [9.96, 1.611, 25.125], [3.677, 8.611, 19.666], [7.493, 7.014, 22.849], [7.454, 3.457, 19.252], [7.443, 10.524, 23.801], [3.338, 1.617, 19.968], [9.98, 5.402, 25.178], [0.195, 1.495, 15.075], [5.46, 8.579, 23.02], [5.513, 9.285, 20.331], [4.087, 9.679, 17.937], [4.005, 6.954, 24.518], [4.371, 0.212, 23.705], [5.02, 3.825, 20.597], [7.648, 0.806, 18.232], [8.581, 5.366, 19.848], [2.527, 10.312, 20.041], [7.583, 9.148, 21.69], [0.752, 10.461, 24.731], [9.53, 10.383, 19.913], [5.447, 2.307, 13.17], [4.871, 1.753, 18.598], [10.136, 2.491, 12.551], [1.061, 4.088, 14.364], [7.431, 7.253, 17.154], [2.162, 0.989, 15.313], [2.49, 1.689, 13.945], [4.348, 8.299, 15.168], [4.807, 6.826, 19.822], [4.914, 9.594, 16.347], [9.409, 10.092, 16.215], [0.234, 9.093, 16.381], [6.508, 10.324, 16.195], [10.257, 2.886, 14.256], [10.55, 7.284, 16.263], [5.727, 7.873, 17.286], [6.013, 3.07, 18.182], [7.894, 5.626, 17.862], [2.238, 6.987, 19.332], [1.0, 6.72, 17.781], [0.94, 8.885, 17.907], [3.668, 6.654, 15.42], [8.847, 3.245, 15.003], [0.726, 1.68, 19.478], [8.373, 8.549, 17.954], [9.528, 2.244, 17.441], [3.885, 0.383, 15.631], [7.64, 7.169, 20.029], [10.304, 6.59, 19.176]]}, "notes_on_the_results": {"note": "This is one small cell. Its step scatters from cell to cell by 0.6 to 1.2 V, depending on the layer, so only the mean of many is a prediction. A state's shares are as the DFT code divides it among the atoms, and another division would give other shares. In 26 of the 107 cells in the mean, cutting 3 bonds or fewer would part the two films. The other 81 have a mean shift of −0.27 ± 0.08 V."}, "run_times": ["melt and quench of 2 cells with the learned potential PET-MAD, 64 runs (174 atoms): 2,150 to 5,982 s each on 4 vCPUs (AMD EPYC, Intel Xeon).", "r²SCAN relaxation, 128 runs (174 atoms): 134 to 1,128 s each on 16 vCPUs (AMD EPYC, Intel Xeon).", "HSE06 single point (174 atoms): 727 s on 16 vCPUs (AMD EPYC)."]}